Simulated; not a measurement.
{"formula": "Ca6PN2I3", "space_group": "C2/m", "property": "orbital make-up of the electronic states", "method": {"name": "r²SCAN+rVV10, with Löwdin's projections of the states", "program": "our DFT code", "known_error": "In our tests on 61 crystals, our DFT code and VASP agreed within 0.05 eV on a centre and 1 point on a share nine times in ten, but another choice of orbitals often changes a share by 10 to 60% of itself, and typically moves a centre by 0.1 eV, or by 0.3 for an early metal's d and 0.7 for a metal's p."}, "notes": ["Our DFT code projects the states on free atoms' orbitals, made orthogonal by Löwdin's method, and our own script averages over energy, so counts and shares are approximate.", "A shell's centre is the mean energy of the middle 80% of its filled states, over all its element's atoms, and its marks are the means around their 10% and 90% points. Its count includes its share of the bonds, so a formally empty shell has one too.", "What a shell has below the lowest energy that is counted, as in the 2s bands of N, O and F, is left out, so its count can be short.", "Energies are from the valence-band top, and states are counted down to −12 eV. A shell may have gaps between its marks, so its centre is a mean and needn't be a level. Weight in a distant band can pull a mark far out, and the centre too.", "The shares of the highest filled and the lowest empty state are means over any states that are degenerate with them. Those within 0.3 eV can differ, since a flatter band nearby can outweigh that state.", "The rest of the states lies in shells that aren't named, such as most elements' outer s, or in no orbital, as between the atoms. Most metals' empty p shells aren't projected on, so their neighbours' counts and shares take in part of that weight.", "The empty d shell of Ca is projected on for the shares, and not for the counts.", "The d shell of Ca is wide enough to take in part of the neighbours' states, so its weight in the filled states can be too high.", "These states are calculated without spin–orbit coupling, which would split I 5p.", "The remaining notes are on the crystal's structure and ground state.", "The gap in r²SCAN+rVV10 is typically 20 to 30% too narrow, by our tests."], "values": {"filled_shells": {"P 3p": {"electrons_per_atom": 5.0, "centre_eV": -0.5, "lower_mark_eV": -1.4, "upper_mark_eV": -0.1}, "N 2p": {"electrons_per_atom": 4.9, "centre_eV": -0.58, "lower_mark_eV": -1.2, "upper_mark_eV": -0.1}, "I 5p": {"electrons_per_atom": 5.7, "centre_eV": -3.2, "lower_mark_eV": -4.3, "upper_mark_eV": -1.7}}, "shares_within_0.3_eV_of_the_valence_band_top_percent": {"P 3p": 40, "N 2p": 34, "Ca 3d": 20, "I 5p": 3, "the rest": 3}, "shares_within_0.3_eV_of_the_conduction_band_bottom_percent": {"Ca 3d": 87, "N 2p": 1, "I 5p": 1, "the rest": 11}, "shares_of_the_highest_filled_state_percent": {"P 3p": 45, "N 2p": 31, "Ca 3d": 19, "I 5p": 4, "the rest": 3}, "shares_of_the_lowest_empty_state_percent": {"Ca 3d": 88, "the rest": 12}}, "structure": {"cell": {"a": 6.823, "b": 11.815, "c": 7.658, "beta": 107.27}, "sites": [["Ca", "4i", 0.3079, 0, 0.8287], ["Ca", "8j", 0.24, 0.1827, 0.1726], ["P", "2a", 0, 0, 0], ["N", "4g", 0, 0.3334, 0], ["I", "2d", 0, 0.5, 0.5], ["I", "4h", 0, 0.1629, 0.5]], "relaxed_in": "r²SCAN+rVV10", "starting_structure": "a calculated one from the Alexandria database"}, "ground_state": {"method": "r²SCAN+rVV10", "program": "our DFT code", "energy_above_hull_meV_per_atom": 23, "magnetic_order": "none"}, "run_times": {"this_property": ["Our DFT code, r²SCAN+rVV10 single point with density of states, 2 runs (12 atoms, 100 k-points, 800-point k-mesh for the density of states): 33 to 60 s each on 16 vCPUs.", "Of these, the runs added for the analysis of the shells (methods run: r²SCAN+rVV10) used 16 vCPU-minutes.", "Of these, the runs added for the analysis of the band edges (methods run: r²SCAN+rVV10) used 8.8 vCPU-minutes.", "A calculation may also rest on runs that weren't added for it."]}}